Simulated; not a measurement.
{"formula": "Mg2ZnGa", "space_group": "P4/mmm", "property": "plasma frequency and Fermi velocity", "method": {"name": "r²SCAN", "program": "The DFT code and BoltzTraP2 26.3.1", "known_error": "In our tests on 28 metals, its plasma frequencies missed the measured ones by 13% in the median and were mostly too high, most of all in the magnets Fe and FeSn, at 1.7 and 2.6 times the measured."}, "notes": ["BoltzTraP2 interpolated the bands from 660 irreducible k-points. The sums over the Fermi surface are at 300 K, without spin–orbit coupling. The plasma frequency is Drude's, unscreened. All electrons are taken to have one mean free path λ, which isn't calculated. Correlations that make electrons heavier are left out."], "values": {"plasma_frequency_eV": 9.42, "rms_fermi_velocity_1e5_m_per_s": 13.6, "resistivity_times_mean_free_path_1e-16_ohm_m2": 8.03, "lowest_plasma_frequency_eV": 9.16, "highest_plasma_frequency_eV": 9.55, "resistivity_times_mean_free_path_along_best_axis_1e-16_ohm_m2": 7.79, "resistivity_times_mean_free_path_along_worst_axis_1e-16_ohm_m2": 8.56}, "structure": {"cell": {"a": 3.348, "c": 6.418}, "sites": [["Mg", "2g", 0, 0, 0.2449], ["Zn", "1c", 0.5, 0.5, 0], ["Ga", "1d", 0.5, 0.5, 0.5]], "relaxed_in": "r²SCAN", "starting_structure": "a calculated one from the Alexandria database"}, "ground_state": {"method": "r²SCAN", "program": "dft", "energy_above_hull_meV_per_atom": 73, "magnetic_order": "none"}, "notes_on_the_results": {"notes": ["The plasma frequency is 9.55 eV in the ab plane and 9.16 along c, with a root mean square of 9.42. On their own k-mesh, these sums have 0.33 states per eV and atom at the Fermi level.", "The resistivity times λ is 7.79 × 10⁻¹⁶ Ω m² in the ab plane and 8.56 along c, with a harmonic mean of 8.03.", "The remaining notes are on the crystal's structure and ground state.", "Another structure of this formula, one from Alexandria in space group P2_1/m, lies 44 meV per atom below the crystal."]}, "run_times": {"this_property": ["r²SCAN single point with band energies, 5 runs (4 atoms, 576 k-points): from 10 s (bands at 108 k-points) to 19 s (bands at 320 k-points) on 4 vCPUs (Intel Xeon), summing to 77 s.", "BoltzTraP2, band interpolation and Boltzmann transport, 3 runs (4 atoms, 6 bands): from 29 s (108 irreducible k-points) to 40 s (660 irreducible k-points) on 4 vCPUs (AMD EPYC), summing to 1.7 min.", "Together these used 12 vCPU-minutes."]}}